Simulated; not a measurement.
{"formula": "ScRhZn2", "space_group": "I4/mmm", "property": "Bader charges", "method": {"name": "r²SCAN, with Bader's analysis of the density", "program": "our DFT code", "known_error": "In our tests on over 100 crystals, our DFT code's and VASP's mean charges of an element differed by 0.01 e in the median, and by about 0.3 e at most, in perchlorates, where our DFT code's match a calculation with all the electrons."}, "notes": ["A Bader charge is not an oxidation state: in a salt it's usually smaller, and in an alloy it also counts how the atoms share the space.", "Our own script averages the atoms' charges, and gives any maximum of the density on a bond between two like atoms of a non-metal or metalloid to those atoms.", "Electrons between the atoms, as in an electride, count as an atom's unless the density has a maximum there."], "values": {"mean_charges_e": {"Sc": 1.57, "Rh": -1.15, "Zn": -0.21}, "mean_basin_volumes_Å3": {"Sc": 10.1, "Rh": 20.5, "Zn": 15.0}}, "structure": {"cell": {"a": 3.872, "c": 8.088}, "sites": [["Sc", "2a", 0, 0, 0], ["Rh", "2b", 0, 0, 0.5], ["Zn", "4d", 0, 0.5, 0.25]], "relaxed_in": "r²SCAN", "starting_structure": "a calculated one from the Alexandria database"}, "ground_state": {"method": "r²SCAN", "program": "our DFT code", "energy_above_hull_meV_per_atom": 58, "magnetic_order": "none"}, "run_times": {"this_property": ["Our DFT code, r²SCAN single point with Bader charges (4 atoms, 3,456 k-points): 16 s on 4 vCPUs (AMD EPYC)."]}}